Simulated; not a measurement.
{"formula": "La12Ni5In", "space_group": "Immm", "property": "Bader charges", "method": {"name": "r²SCAN, with Bader's analysis of the density", "program": "our DFT code", "known_error": "In our tests on over 100 crystals, our DFT code's and VASP's mean charges of an element differed by 0.01 e in the median, and by about 0.3 e at most, in perchlorates, where our DFT code's match a calculation with all the electrons."}, "notes": ["Sites are numbered by element in the order of the structure's list, and are given only where an element's atoms differ by 0.05 e or more.", "A Bader charge is not an oxidation state: in a salt it's usually smaller, and in an alloy it also counts how the atoms share the space.", "Our own script averages the atoms' charges, and gives any maximum of the density on a bond between two like atoms of a non-metal or metalloid to those atoms.", "Electrons between the atoms, as in an electride, count as an atom's unless the density has a maximum there."], "values": {"mean_charges_e": {"La": 0.78, "Ni": -1.5, "In": -1.86}, "charges_of_unlike_sites_e": {"La1": 0.62, "La2": 0.83, "La3": 0.9, "Ni1": -1.71, "Ni2": -1.4, "Ni3": -1.5}, "mean_basin_volumes_Å3": {"La": 29.7, "Ni": 24.2, "In": 45.3}}, "structure": {"cell": {"a": 9.803, "b": 10.108, "c": 10.547}, "sites": [["La", "8l", 0, 0.1858, 0.1964], ["La", "8m", 0.3122, 0, 0.3272], ["La", "8n", 0.3093, 0.1778, 0], ["Ni", "2a", 0, 0, 0], ["Ni", "4g", 0, 0.3671, 0], ["Ni", "4j", 0.5, 0, 0.1275], ["In", "2c", 0.5, 0.5, 0]], "relaxed_in": "r²SCAN", "starting_structure": "a calculated one from the Alexandria database"}, "ground_state": {"method": "r²SCAN", "program": "our DFT code", "energy_above_hull_meV_per_atom": 0, "magnetic_order": "none"}, "run_times": {"this_property": ["Our DFT code, r²SCAN single point with Bader charges (18 atoms, 192 k-points): 21 s on 16 vCPUs (AMD EPYC)."]}}